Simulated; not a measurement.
{"formula": "NaCe4N5", "space_group": "C2/m", "property": "band gap", "method": {"name": "HSE06, without phonons or spin–orbit coupling", "program": "dft", "known_error": "We have no test on such magnets, and in our tests on 44 magnetic insulators of 3d metals HSE06 missed the measured gap by 0.7 eV on average."}, "notes": ["The least direct gap is taken within one spin.", "HSE06's band edges were sought on its k-mesh, at points where the ground state's bands lie at or near their edges, and where its own levels pointed to a narrower gap. So a place that symmetry doesn't fix is usually taken from those bands, and is only rough.", "Coordinates of k are in the reciprocal axes of the conventional cell.", "The remaining notes are on the crystal's structure and ground state.", "r²SCAN leaves the 4f electron of trivalent Ce at the Fermi level, which can make an insulator a metal. A partly filled 4f shell has several states in r²SCAN, and a calculation can end in one that is up to 0.1 eV per atom above the lowest.", "r²SCAN can give a metal moments that are too large, or that the real one lacks, and can choose the wrong order."], "caution": "The crystal's structure or ground state is in some doubt; see the notes after the results.", "values": {"band_gap_eV": 0.14, "gap_type": "indirect", "valence_top_at": "near k = (0.33, 0.44, −0.5)", "conduction_bottom_at": "zone-boundary point k = (1, 0, 0)", "least_direct_gap_eV": 0.37, "least_direct_gap_at": "zone-boundary point k = (1, 0, 0)", "sizes_of_the_largest_moments_within_atomic_spheres_μB": {"Ce": 0.88}}, "structure": {"cell": {"a": 11.921, "b": 3.612, "c": 8.802, "beta": 121.57}, "sites": [["Na", "2a", 0, 0, 0], ["Ce", "4i", 0.2118, 0, 0.805], ["Ce", "4i", 0.4061, 0, 0.6116], ["N", "2c", 0, 0, 0.5], ["N", "4i", 0.2075, 0, 0.3188], ["N", "4i", 0.3765, 0, 0.1174]], "relaxed_in": "r²SCAN", "starting_structure": "a calculated one from the Alexandria database"}, "ground_state": {"method": "r²SCAN", "program": "dft", "energy_above_hull_meV_per_atom": 0, "band_gap_eV": 0.0, "magnetic_order": "ferromagnetic", "kind_of_order_is_decided_in_this_method": false}, "notes_on_the_results": {"notes": ["Both edges belong to the majority spin.", "The remaining notes are on the crystal's structure and ground state.", "The magnetic order is undecided, since the lowest states are too close to rank with confidence."]}, "run_times": {"this_property": ["HSE06 single point with band energies, 3 runs (10 atoms, 108 k-points, spin-polarised): from 8.2 min to 14 min (both of those: bands at 11 k-points) on 16 vCPUs, summing to 34 min.", "PBEsol+U single point, 3 runs (10 atoms, 24 k-points, spin-polarised): 13 s to 2.7 min each on 4 vCPUs (AMD EPYC), summing to 3.5 min.", "PBEsol+U search for the lowest filling of the orbitals (10 atoms, 24 k-points, spin-polarised, light settings): 21 s on 4 vCPUs (AMD EPYC).", "Together these used 9.4 vCPU-hours."]}}